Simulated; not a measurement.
{"formula": "TbAgSe2", "space_group": "I4_1md", "property": "Bader charges", "method": {"name": "r²SCAN, with Bader's analysis of the density", "program": "our DFT code", "known_error": "In our tests on ten compounds of lanthanides with 4f in the core, our DFT code's charge on the lanthanide was 0.03 to 0.08 e higher than VASP's, and no other element's differed by more."}, "notes": ["A Bader charge is not an oxidation state: in a salt it's usually smaller, and in an alloy it also counts how the atoms share the space.", "Our own script averages the atoms' charges, and gives any maximum of the density on a bond between two like atoms of a non-metal or metalloid to those atoms.", "The remaining notes are on the crystal's structure and ground state.", "Tb is calculated as trivalent, with its 4f electrons held in the core, so their moment and levels are left out. Its PAW file is pslibrary's, regenerated with an added f projector that was set by agreement with VASP.", "r²SCAN puts Cu's and Ag's filled d levels too high, so such a compound's gap is typically 0.6 to 1.1 eV too narrow, and can close."], "caution": "The crystal's structure or ground state is in some doubt; see the notes after the results.", "structure": {"cell": {"a": 5.677, "c": 12.34}, "sites": [["Ag", "4a", 0, 0, 0], ["Tb", "4a", 0, 0, 0.4642], ["Se", "4a", 0, 0, 0.2293], ["Se", "4a", 0, 0, 0.6956]], "relaxed_in": "r²SCAN", "starting_structure": "a calculated one from the Materials Project"}, "values": {"mean_charges_e": {"Ag": 0.39, "Tb": 1.91, "Se": -1.15}, "mean_basin_volumes_Å3": {"Ag": 21.4, "Tb": 16.7, "Se": 30.7}}, "ground_state": {"method": "r²SCAN", "program": "our DFT code", "energy_above_hull_meV_per_atom": 39, "magnetic_order_without_4f_moments": "none"}, "notes_on_the_results": {"notes": ["The remaining notes are on the crystal's structure and ground state.", "The crystal's relaxation moved far from the starting structure.", "The crystal lies 39 meV per atom above another structure of this formula, one built by analogy with a form of TbAgTe₂, in space group P-42_1m."]}, "run_times": {"this_property": ["Our DFT code, r²SCAN single point with Bader charges (8 atoms, 200 k-points): 18 s on 4 vCPUs (AMD EPYC)."]}}